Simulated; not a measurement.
{"material": "amorphous Ta₀.₈Mg₀.₂O₁.₆N₀.₄ on GaN", "family": "amorphous insulators on GaN and silicon carbide", "design": {"channel": "GaN", "host": "Ta", "guest": "Mg", "share": 0.2, "nitrogen": 0.2}, "what": "one periodic stack of amorphous Ta₀.₈Mg₀.₂O₁.₆N₀.₄ and GaN(0001), with two interfaces", "formula": "Ga120Mg7Ta28H18N136O62", "method": "Quenched from the melt with the learned potential PET-MAD, and partly relaxed in r²SCAN with the channel's inner planes held. The barriers use this stack's line-up, HSE06 edges for the channel, and dielectric-dependent PBE0 edges for the vibrating glass. The channel is two mirrored halves, whose backs are capped with hydrogen and face each other across a gap.", "check_against_measurements": {"summary": "Barriers for holes were compared with 18 photoemission values from three groups, mostly of simple oxides on GaN. A change of insulator within one group's values was 0.63 eV off, against 1.03 eV for predicting no change, but among the metal oxides alone it was hardly better than predicting no change. Barriers for electrons failed the same check (1.6 eV off, no better than no change), and oxynitrides, the interface's own dipole and the other properties are unchecked.", "properties": {"barrier for holes": {"bar": "missed, with an error in a change of 0.63 eV, where 0.5 was allowed and predicting no change gives 1.03", "least_change_taken_as_resolved": "0.65 eV"}}, "failed": {"barrier for electrons": "an error in a change of 1.63 eV, against a bar of 0.50 and 1.60 for predicting no change"}}, "known_limit": "Against 12 measured cases on GaN and SiC, ten of this method's conduction edges were within about 0.8 eV, as often high as low. MgO's was about 3 eV too low, and that of an oxide of Al and Ti 1.5 eV too high. So a change in the barrier for electrons between insulators was no better than predicting none.", "caveats": ["By our own rule, a cell is partly crystallised if its cations' strongest Bragg peak is over half a perfect crystal's. Glassy ones have 0.15 to 0.4 of it, and some lie between.", "The hybrid's gaps of these glasses can miss those of real films by about 2 eV either way. Silica's is 9.9 eV against a measured 8.9 (Afanas'ev and Stesmans, 2000), and MgO's barriers on GaN are 2.3 eV for holes and 0.1 for electrons, against a measured 1.2 and 2.8 (Supardan and colleagues, 2019)."], "against_photoemission": "This very pair wasn't compared. In the check's Ta₂O₅ on GaN, the insulator's conduction edge over the channel's valence edge is 0.78 eV above one group's measured value, and the barrier for holes is 0.44 eV above one group's measured value. Nitrogen moves the valence edge, and this design may miss by another amount.", "quench_ps": 14.1, "partly_crystallised": false, "strongest_bragg_peak_of_the_cations": 0.255, "barriers_ev": {"electrons": 1.014, "holes": 0.279}, "r2scan_gap_at_one_k_point_ev": 2.135, "largest_force_left_ev_angstrom": 0.074, "structure_from_learned_potential": {"lattice_angstrom": [[9.567, 5.524, 0.0], [-9.567, 5.524, 0.0], [0.0, 0.0, 44.223]], "sites_fractional": [["Ga", 0.0005, 0.5058, 0.6329], ["Ga", 0.1652, 0.8392, 0.635], ["Ga", 0.9999, 0.0041, 0.6358], ["Ga", 0.1676, 0.3348, 0.6323], ["Ga", 0.3326, 0.669, 0.6337], ["Ga", 0.3356, 0.1726, 0.638], ["Ga", 0.5034, 0.5011, 0.6332], ["Ga", 0.6651, 0.8346, 0.6328], ["Ga", 0.495, 0.0002, 0.6366], ["Ga", 0.6683, 0.3355, 0.6352], ["Ga", 0.8349, 0.671, 0.6346], ["Ga", 0.8345, 0.1715, 0.631], ["N", 0.1676, 0.6733, 0.6201], ["N", 0.3331, 0.0053, 0.6212], ["N", 0.1689, 0.1674, 0.6204], ["N", 0.3358, 0.5025, 0.6201], ["N", 0.4981, 0.837, 0.6202], ["N", 0.5011, 0.333, 0.6204], ["N", 0.6674, 0.6688, 0.619], ["N", 0.8333, 0.0021, 0.6198], ["N", 0.6626, 0.1653, 0.6206], ["N", 0.8316, 0.5033, 0.6197], ["N", 0.9996, 0.8383, 0.6198], ["N", 0.003, 0.3396, 0.6184], ["Ga", 0.1668, 0.6682, 0.5757], ["Ga", 0.3335, 0.0011, 0.5767], ["Ga", 0.1675, 0.1658, 0.5762], ["Ga", 0.3341, 0.5006, 0.5756], ["Ga", 0.4997, 0.8344, 0.5759], ["Ga", 0.4997, 0.3323, 0.5762], ["Ga", 0.6672, 0.6667, 0.5754], ["Ga", 0.8339, 0.9997, 0.5755], ["Ga", 0.6649, 0.1661, 0.576], ["Ga", 0.8325, 0.5004, 0.5757], ["Ga", 0.0, 0.834, 0.5759], ["Ga", 0.0008, 0.3346, 0.5748], ["N", 0.0, 0.5, 0.5613], ["N", 0.1667, 0.8333, 0.5613], ["N", 0.0, 0.0, 0.5613], ["N", 0.1667, 0.3333, 0.5613], ["N", 0.3333, 0.6667, 0.5613], ["N", 0.3333, 0.1667, 0.5613], ["N", 0.5, 0.5, 0.5613], ["N", 0.6667, 0.8333, 0.5613], ["N", 0.5, 0.0, 0.5613], ["N", 0.6667, 0.3333, 0.5613], ["N", 0.8333, 0.6667, 0.5613], ["N", 0.8333, 0.1667, 0.5613], ["Ga", 0.0, 0.5, 0.517], ["Ga", 0.1667, 0.8333, 0.517], ["Ga", 0.0, 0.0, 0.517], ["Ga", 0.1667, 0.3333, 0.517], ["Ga", 0.3333, 0.6667, 0.517], ["Ga", 0.3333, 0.1667, 0.517], ["Ga", 0.5, 0.5, 0.517], ["Ga", 0.6667, 0.8333, 0.517], ["Ga", 0.5, 0.0, 0.517], ["Ga", 0.6667, 0.3333, 0.517], ["Ga", 0.8333, 0.6667, 0.517], ["Ga", 0.8333, 0.1667, 0.517], ["N", 0.1667, 0.6667, 0.5025], ["N", 0.3333, 1.0, 0.5025], ["N", 0.1667, 0.1667, 0.5025], ["N", 0.3333, 0.5, 0.5025], ["N", 0.5, 0.8333, 0.5025], ["N", 0.5, 0.3333, 0.5025], ["N", 0.6667, 0.6667, 0.5025], ["N", 0.8333, 1.0, 0.5025], ["N", 0.6667, 0.1667, 0.5025], ["N", 0.8333, 0.5, 0.5025], ["N", 0.0, 0.8333, 0.5025], ["N", 1.0, 0.3333, 0.5025], ["Ga", 0.1667, 0.6667, 0.4583], ["Ga", 0.3333, 1.0, 0.4583], ["Ga", 0.1667, 0.1667, 0.4583], ["Ga", 0.3333, 0.5, 0.4583], ["Ga", 0.5, 0.8333, 0.4583], ["Ga", 0.5, 0.3333, 0.4583], ["Ga", 0.6667, 0.6667, 0.4583], ["Ga", 0.8333, 1.0, 0.4583], ["Ga", 0.6667, 0.1667, 0.4583], ["Ga", 0.8333, 0.5, 0.4583], ["Ga", 0.0, 0.8333, 0.4583], ["Ga", 1.0, 0.3333, 0.4583], ["N", 0.0, 0.5, 0.4438], ["N", 0.1667, 0.8333, 0.4438], ["N", 0.0, 0.0, 0.4438], ["N", 0.1667, 0.3333, 0.4438], ["N", 0.3333, 0.6667, 0.4438], ["N", 0.3333, 0.1667, 0.4438], ["N", 0.5, 0.5, 0.4438], ["N", 0.6667, 0.8333, 0.4438], ["N", 0.5, 0.0, 0.4438], ["N", 0.6667, 0.3333, 0.4438], ["N", 0.8333, 0.6667, 0.4438], ["N", 0.8333, 0.1667, 0.4438], ["Ga", 0.0, 0.5, 0.3995], ["Ga", 0.1667, 0.8333, 0.3995], ["Ga", 0.0, 0.0, 0.3995], ["Ga", 0.1667, 0.3333, 0.3995], ["Ga", 0.3333, 0.6667, 0.3995], ["Ga", 0.3333, 0.1667, 0.3995], ["Ga", 0.5, 0.5, 0.3995], ["Ga", 0.6667, 0.8333, 0.3995], ["Ga", 0.5, 0.0, 0.3995], ["Ga", 0.6667, 0.3333, 0.3995], ["Ga", 0.8333, 0.6667, 0.3995], ["Ga", 0.8333, 0.1667, 0.3995], ["N", 0.1667, 0.6667, 0.3851], ["N", 0.3333, 1.0, 0.3851], ["N", 0.1667, 0.1667, 0.3851], ["N", 0.3333, 0.5, 0.3851], ["N", 0.5, 0.8333, 0.3851], ["N", 0.5, 0.3333, 0.3851], ["N", 0.6667, 0.6667, 0.3851], ["N", 0.8333, 1.0, 0.3851], ["N", 0.6667, 0.1667, 0.3851], ["N", 0.8333, 0.5, 0.3851], ["N", 0.0, 0.8333, 0.3851], ["N", 1.0, 0.3333, 0.3851], ["H", 0.3333, 1.0, 0.362], ["H", 0.1667, 0.1667, 0.362], ["H", 0.3333, 0.5, 0.362], ["H", 0.5, 0.8333, 0.362], ["H", 0.6667, 0.6667, 0.362], ["H", 0.6667, 0.1667, 0.362], ["H", 0.8333, 0.5, 0.362], ["H", 0.0, 0.8333, 0.362], ["H", 1.0, 0.3333, 0.362], ["Ga", 0.0017, 0.5056, 0.0004], ["Ga", 0.1661, 0.8329, 0.0017], ["Ga", 0.0003, 0.0038, 0.0012], ["Ga", 0.167, 0.3349, 0.0004], ["Ga", 0.3291, 0.6655, 0.9986], ["Ga", 0.3306, 0.1698, 0.0023], ["Ga", 0.5058, 0.5044, 0.9991], ["Ga", 0.6688, 0.8352, 0.9992], ["Ga", 0.5005, 0.0021, 0.0013], ["Ga", 0.6723, 0.3369, 0.0026], ["Ga", 0.8349, 0.6704, 0.0002], ["Ga", 0.8349, 0.1681, 0.9993], ["N", 0.1677, 0.6686, 0.0157], ["N", 0.3325, 0.0022, 0.0148], ["N", 0.1662, 0.1687, 0.0158], ["N", 0.3371, 0.5024, 0.0132], ["N", 0.4994, 0.833, 0.0127], ["N", 0.5019, 0.3359, 0.0143], ["N", 0.6685, 0.6703, 0.0148], ["N", 0.8324, 0.0007, 0.0148], ["N", 0.6679, 0.1675, 0.0154], ["N", 0.8344, 0.5047, 0.0151], ["N", 0.0005, 0.8363, 0.0151], ["N", 0.0011, 0.337, 0.0143], ["Ga", 0.1669, 0.6666, 0.0591], ["Ga", 0.333, 1.0, 0.0591], ["Ga", 0.1662, 0.1668, 0.0595], ["Ga", 0.3342, 0.5005, 0.058], ["Ga", 0.4999, 0.8326, 0.058], ["Ga", 0.5004, 0.3343, 0.0589], ["Ga", 0.6671, 0.6674, 0.0586], ["Ga", 0.833, 0.9999, 0.0587], ["Ga", 0.6674, 0.1665, 0.0591], ["Ga", 0.8342, 0.5013, 0.0591], ["Ga", 0.9999, 0.8337, 0.0589], ["Ga", 1.0, 0.3336, 0.0584], ["N", 0.0, 0.5, 0.0732], ["N", 0.1667, 0.8333, 0.0732], ["N", 0.0, 0.0, 0.0732], ["N", 0.1667, 0.3333, 0.0732], ["N", 0.3333, 0.6667, 0.0732], ["N", 0.3333, 0.1667, 0.0732], ["N", 0.5, 0.5, 0.0732], ["N", 0.6667, 0.8333, 0.0732], ["N", 0.5, 0.0, 0.0732], ["N", 0.6667, 0.3333, 0.0732], ["N", 0.8333, 0.6667, 0.0732], ["N", 0.8333, 0.1667, 0.0732], ["Ga", 0.0, 0.5, 0.1175], ["Ga", 0.1667, 0.8333, 0.1175], ["Ga", 0.0, 0.0, 0.1175], ["Ga", 0.1667, 0.3333, 0.1175], ["Ga", 0.3333, 0.6667, 0.1175], ["Ga", 0.3333, 0.1667, 0.1175], ["Ga", 0.5, 0.5, 0.1175], ["Ga", 0.6667, 0.8333, 0.1175], ["Ga", 0.5, 0.0, 0.1175], ["Ga", 0.6667, 0.3333, 0.1175], ["Ga", 0.8333, 0.6667, 0.1175], ["Ga", 0.8333, 0.1667, 0.1175], ["N", 0.1667, 0.6667, 0.1319], ["N", 0.3333, 1.0, 0.1319], ["N", 0.1667, 0.1667, 0.1319], ["N", 0.3333, 0.5, 0.1319], ["N", 0.5, 0.8333, 0.1319], ["N", 0.5, 0.3333, 0.1319], ["N", 0.6667, 0.6667, 0.1319], ["N", 0.8333, 1.0, 0.1319], ["N", 0.6667, 0.1667, 0.1319], ["N", 0.8333, 0.5, 0.1319], ["N", 0.0, 0.8333, 0.1319], ["N", 1.0, 0.3333, 0.1319], ["Ga", 0.1667, 0.6667, 0.1762], ["Ga", 0.3333, 1.0, 0.1762], ["Ga", 0.1667, 0.1667, 0.1762], ["Ga", 0.3333, 0.5, 0.1762], ["Ga", 0.5, 0.8333, 0.1762], ["Ga", 0.5, 0.3333, 0.1762], ["Ga", 0.6667, 0.6667, 0.1762], ["Ga", 0.8333, 1.0, 0.1762], ["Ga", 0.6667, 0.1667, 0.1762], ["Ga", 0.8333, 0.5, 0.1762], ["Ga", 0.0, 0.8333, 0.1762], ["Ga", 1.0, 0.3333, 0.1762], ["N", 0.0, 0.5, 0.1907], ["N", 0.1667, 0.8333, 0.1907], ["N", 0.0, 0.0, 0.1907], ["N", 0.1667, 0.3333, 0.1907], ["N", 0.3333, 0.6667, 0.1907], ["N", 0.3333, 0.1667, 0.1907], ["N", 0.5, 0.5, 0.1907], ["N", 0.6667, 0.8333, 0.1907], ["N", 0.5, 0.0, 0.1907], ["N", 0.6667, 0.3333, 0.1907], ["N", 0.8333, 0.6667, 0.1907], ["N", 0.8333, 0.1667, 0.1907], ["Ga", 0.0, 0.5, 0.2349], ["Ga", 0.1667, 0.8333, 0.2349], ["Ga", 0.0, 0.0, 0.2349], ["Ga", 0.1667, 0.3333, 0.2349], ["Ga", 0.3333, 0.6667, 0.2349], ["Ga", 0.3333, 0.1667, 0.2349], ["Ga", 0.5, 0.5, 0.2349], ["Ga", 0.6667, 0.8333, 0.2349], ["Ga", 0.5, 0.0, 0.2349], ["Ga", 0.6667, 0.3333, 0.2349], ["Ga", 0.8333, 0.6667, 0.2349], ["Ga", 0.8333, 0.1667, 0.2349], ["N", 0.1667, 0.6667, 0.2494], ["N", 0.3333, 1.0, 0.2494], ["N", 0.1667, 0.1667, 0.2494], ["N", 0.3333, 0.5, 0.2494], ["N", 0.5, 0.8333, 0.2494], ["N", 0.5, 0.3333, 0.2494], ["N", 0.6667, 0.6667, 0.2494], ["N", 0.8333, 1.0, 0.2494], ["N", 0.6667, 0.1667, 0.2494], ["N", 0.8333, 0.5, 0.2494], ["N", 0.0, 0.8333, 0.2494], ["N", 1.0, 0.3333, 0.2494], ["H", 0.3333, 1.0, 0.2725], ["H", 0.1667, 0.1667, 0.2725], ["H", 0.3333, 0.5, 0.2725], ["H", 0.5, 0.8333, 0.2725], ["H", 0.6667, 0.6667, 0.2725], ["H", 0.6667, 0.1667, 0.2725], ["H", 0.8333, 0.5, 0.2725], ["H", 0.0, 0.8333, 0.2725], ["H", 1.0, 0.3333, 0.2725], ["O", 0.0839, 0.4706, 0.9098], ["Ta", 0.4088, 0.1406, 0.8408], ["Ta", 0.6814, 0.8127, 0.759], ["O", 0.5175, 0.6323, 0.9023], ["Ta", 0.1732, 0.1936, 0.9294], ["O", 0.2217, 0.02, 0.8504], ["Ta", 0.8124, 0.0145, 0.9312], ["N", 0.4236, 0.1703, 0.7978], ["O", 0.8629, 0.2, 0.6725], ["O", 0.8134, 0.8292, 0.7245], ["N", 0.0244, 0.2669, 0.7841], ["O", 0.5148, 0.7453, 0.7854], ["O", 0.3436, 0.191, 0.9585], ["Mg", 0.5454, 0.8843, 0.7051], ["Ta", 0.6784, 0.6682, 0.9303], ["O", 0.94, 0.7179, 0.7935], ["N", 0.3644, 0.192, 0.6815], ["N", 0.2136, 0.5927, 0.8048], ["Mg", 0.4907, 0.4105, 0.808], ["N", 0.4955, 0.1986, 0.7317], ["O", 0.2976, 0.767, 0.9026], ["Ta", 0.6688, 0.6741, 0.6975], ["N", 0.6589, 0.9847, 0.9048], ["Mg", 0.8804, 0.3467, 0.9363], ["N", 0.1985, 0.8092, 0.7877], ["N", 0.1767, 0.971, 0.7304], ["O", 0.6346, 0.5135, 0.7268], ["O", 0.1608, 0.3221, 0.6743], ["O", 0.0642, 0.2196, 0.8456], ["Ta", 0.5044, 0.1866, 0.9434], ["O", 0.6383, 0.8081, 0.674], ["O", 0.5403, 0.1955, 0.9033], ["Ta", 0.6548, 0.1227, 0.8797], ["O", 0.5381, 0.5011, 0.6748], ["N", 0.0259, 0.7199, 0.9062], ["O", 0.01, 0.1274, 0.7376], ["O", 0.28, 0.6578, 0.7402], ["O", 0.1546, 0.87, 0.6767], ["O", 0.6729, 0.4274, 0.7926], ["Mg", 0.4821, 0.7937, 0.8917], ["O", 0.1719, 0.3088, 0.9599], ["N", 0.8442, 0.7079, 0.6771], ["Mg", 0.2374, 0.8749, 0.8768], ["O", 0.6732, 0.3254, 0.9596], ["O", 0.3084, 0.3244, 0.9045], ["O", 0.5404, 0.5538, 0.8396], ["O", 0.1422, 0.8151, 0.9599], ["O", 0.2857, 0.6511, 0.9582], ["O", 0.8391, 0.2192, 0.7254], ["Ta", 0.8348, 0.137, 0.7646], ["O", 0.5354, 0.8008, 0.8494], ["Ta", 0.782, 0.3559, 0.8168], ["Ta", 0.3574, 0.036, 0.7075], ["Ta", 0.2515, 0.5344, 0.7082], ["N", 0.9974, 0.0232, 0.6799], ["Ta", 0.8974, 0.6757, 0.8711], ["O", 0.4175, 0.9402, 0.7404], ["O", 0.5594, 0.5349, 0.9583], ["O", 0.0958, 0.7219, 0.8505], ["O", 0.6872, 0.9791, 0.7387], ["O", 0.685, 0.8357, 0.9562], ["O", 0.4147, 0.3049, 0.8533], ["O", 0.9912, 0.5181, 0.9594], ["Ta", 0.4552, 0.3419, 0.712], ["O", 0.9184, 0.8353, 0.8554], ["O", 0.4502, 0.01, 0.8632], ["N", 0.7793, 0.9641, 0.7904], ["Ta", 0.9985, 0.8611, 0.7002], ["Ta", 0.8562, 0.3726, 0.6996], ["Ta", 0.0627, 0.641, 0.812], ["Mg", 0.0489, 0.0263, 0.8388], ["Ta", 0.0209, 0.8506, 0.9344], ["O", 0.3195, 0.6559, 0.6753], ["O", 0.4657, 0.9804, 0.6793], ["Ta", 0.158, 0.1993, 0.77], ["O", 0.9995, 0.1523, 0.9098], ["N", 0.8268, 0.1535, 0.9574], ["Ta", 0.0911, 0.8778, 0.7684], ["O", 0.7278, 0.0867, 0.8434], ["O", 0.0115, 0.0127, 0.9591], ["O", 0.8206, 0.2767, 0.8941], ["O", 0.3602, 0.4586, 0.7151], ["O", 0.6977, 0.3317, 0.6766], ["N", 0.4718, 0.9424, 0.7988], ["O", 0.2657, 0.4746, 0.857], ["Ta", 0.8045, 0.5688, 0.7635], ["O", 0.8505, 0.8508, 0.9154], ["O", 0.9196, 0.4927, 0.7848], ["Ta", 0.4234, 0.4784, 0.8714], ["Ta", 0.0017, 0.1905, 0.6968], ["O", 0.8475, 0.5378, 0.84], ["Ta", 0.1532, 0.6394, 0.9297], ["Ta", 0.5145, 0.106, 0.7708], ["O", 0.9664, 0.3946, 0.8332], ["Ta", 0.3376, 0.7487, 0.779], ["O", 0.1674, 0.0167, 0.9152], ["O", 0.5483, 0.7183, 0.7256], ["O", 0.8433, 0.6993, 0.9584], ["O", 0.7061, 0.6656, 0.774], ["O", 0.2823, 0.351, 0.7996], ["O", 0.9912, 0.5103, 0.6742], ["Mg", 0.013, 0.3099, 0.8807], ["O", 0.311, 0.2632, 0.7437], ["O", 0.4858, 0.0264, 0.9597], ["N", 0.717, 0.2011, 0.7841], ["O", 0.8297, 0.4623, 0.7313], ["Ta", 0.6164, 0.9231, 0.8187], ["N", 0.0943, 0.0299, 0.7915], ["O", 0.958, 0.7315, 0.7384], ["Ta", 0.1338, 0.3762, 0.8188], ["O", 0.6348, 0.2606, 0.8445], ["O", 0.734, 0.5862, 0.8985], ["O", 0.0656, 0.397, 0.7155]]}, "structure_after_r2scan": {"lattice_angstrom": [[9.567, 5.524, 0.0], [-9.567, 5.524, 0.0], [0.0, 0.0, 44.223]], "sites_fractional": [["Ga", 0.0001, 0.502, 0.6333], ["Ga", 0.1655, 0.8372, 0.6355], ["Ga", 0.9999, 0.0012, 0.6356], ["Ga", 0.167, 0.3319, 0.6324], ["Ga", 0.3326, 0.6656, 0.6341], ["Ga", 0.3355, 0.1681, 0.6382], ["Ga", 0.5034, 0.4975, 0.6328], ["Ga", 0.6648, 0.8309, 0.6329], ["Ga", 0.4944, 0.9959, 0.6364], ["Ga", 0.6679, 0.3317, 0.6348], ["Ga", 0.8355, 0.6684, 0.6347], ["Ga", 0.8343, 0.1677, 0.6302], ["N", 0.1673, 0.6706, 0.6207], ["N", 0.333, 0.0019, 0.621], ["N", 0.1692, 0.1653, 0.6205], ["N", 0.3357, 0.4994, 0.62], ["N", 0.4978, 0.8331, 0.6201], ["N", 0.5008, 0.3293, 0.6202], ["N", 0.6679, 0.6659, 0.6189], ["N", 0.8328, 0.9983, 0.6195], ["N", 0.6622, 0.1616, 0.6202], ["N", 0.8321, 0.5003, 0.6198], ["N", 0.0005, 0.836, 0.6198], ["N", 0.0031, 0.3371, 0.6182], ["Ga", 0.1668, 0.668, 0.5762], ["Ga", 0.3333, 0.0008, 0.5768], ["Ga", 0.1676, 0.1657, 0.5763], ["Ga", 0.334, 0.5002, 0.5757], ["Ga", 0.4996, 0.834, 0.576], ["Ga", 0.4996, 0.3318, 0.5762], ["Ga", 0.6673, 0.6665, 0.5754], ["Ga", 0.8338, 0.9991, 0.5755], ["Ga", 0.6646, 0.1656, 0.5759], ["Ga", 0.8327, 0.5002, 0.5759], ["Ga", 0.0002, 0.8338, 0.576], ["Ga", 0.0011, 0.3347, 0.5748], ["N", 0.0, 0.5, 0.5613], ["N", 0.1667, 0.8333, 0.5613], ["N", 0.0, 0.0, 0.5613], ["N", 0.1667, 0.3333, 0.5613], ["N", 0.3333, 0.6667, 0.5613], ["N", 0.3333, 0.1667, 0.5613], ["N", 0.5, 0.5, 0.5613], ["N", 0.6667, 0.8333, 0.5613], ["N", 0.5, 0.0, 0.5613], ["N", 0.6667, 0.3333, 0.5613], ["N", 0.8333, 0.6667, 0.5613], ["N", 0.8333, 0.1667, 0.5613], ["Ga", 0.0, 0.5, 0.517], ["Ga", 0.1667, 0.8333, 0.517], ["Ga", 0.0, 0.0, 0.517], ["Ga", 0.1667, 0.3333, 0.517], ["Ga", 0.3333, 0.6667, 0.517], ["Ga", 0.3333, 0.1667, 0.517], ["Ga", 0.5, 0.5, 0.517], ["Ga", 0.6667, 0.8333, 0.517], ["Ga", 0.5, 0.0, 0.517], ["Ga", 0.6667, 0.3333, 0.517], ["Ga", 0.8333, 0.6667, 0.517], ["Ga", 0.8333, 0.1667, 0.517], ["N", 0.1667, 0.6667, 0.5025], ["N", 0.3333, 1.0, 0.5025], ["N", 0.1667, 0.1667, 0.5025], ["N", 0.3333, 0.5, 0.5025], ["N", 0.5, 0.8333, 0.5025], ["N", 0.5, 0.3333, 0.5025], ["N", 0.6667, 0.6667, 0.5025], ["N", 0.8333, 1.0, 0.5025], ["N", 0.6667, 0.1667, 0.5025], ["N", 0.8333, 0.5, 0.5025], ["N", 0.0, 0.8333, 0.5025], ["N", 1.0, 0.3333, 0.5025], ["Ga", 0.1667, 0.6667, 0.4583], ["Ga", 0.3333, 1.0, 0.4583], ["Ga", 0.1667, 0.1667, 0.4583], ["Ga", 0.3333, 0.5, 0.4583], ["Ga", 0.5, 0.8333, 0.4583], ["Ga", 0.5, 0.3333, 0.4583], ["Ga", 0.6667, 0.6667, 0.4583], ["Ga", 0.8333, 1.0, 0.4583], ["Ga", 0.6667, 0.1667, 0.4583], ["Ga", 0.8333, 0.5, 0.4583], ["Ga", 0.0, 0.8333, 0.4583], ["Ga", 1.0, 0.3333, 0.4583], ["N", 0.0, 0.5, 0.4438], ["N", 0.1667, 0.8333, 0.4438], ["N", 0.0, 0.0, 0.4438], ["N", 0.1667, 0.3333, 0.4438], ["N", 0.3333, 0.6667, 0.4438], ["N", 0.3333, 0.1667, 0.4438], ["N", 0.5, 0.5, 0.4438], ["N", 0.6667, 0.8333, 0.4438], ["N", 0.5, 0.0, 0.4438], ["N", 0.6667, 0.3333, 0.4438], ["N", 0.8333, 0.6667, 0.4438], ["N", 0.8333, 0.1667, 0.4438], ["Ga", 0.0, 0.5, 0.3995], ["Ga", 0.1667, 0.8333, 0.3995], ["Ga", 0.0, 0.0, 0.3995], ["Ga", 0.1667, 0.3333, 0.3995], ["Ga", 0.3333, 0.6667, 0.3995], ["Ga", 0.3333, 0.1667, 0.3995], ["Ga", 0.5, 0.5, 0.3995], ["Ga", 0.6667, 0.8333, 0.3995], ["Ga", 0.5, 0.0, 0.3995], ["Ga", 0.6667, 0.3333, 0.3995], ["Ga", 0.8333, 0.6667, 0.3995], ["Ga", 0.8333, 0.1667, 0.3995], ["N", 0.1667, 0.6667, 0.3851], ["N", 0.3333, 1.0, 0.3851], ["N", 0.1667, 0.1667, 0.3851], ["N", 0.3333, 0.5, 0.3851], ["N", 0.5, 0.8333, 0.3851], ["N", 0.5, 0.3333, 0.3851], ["N", 0.6667, 0.6667, 0.3851], ["N", 0.8333, 1.0, 0.3851], ["N", 0.6667, 0.1667, 0.3851], ["N", 0.8333, 0.5, 0.3851], ["N", 0.0, 0.8333, 0.3851], ["N", 1.0, 0.3333, 0.3851], ["H", 0.3333, 1.0, 0.362], ["H", 0.1667, 0.1667, 0.362], ["H", 0.3333, 0.5, 0.362], ["H", 0.5, 0.8333, 0.362], ["H", 0.6667, 0.6667, 0.362], ["H", 0.6667, 0.1667, 0.362], ["H", 0.8333, 0.5, 0.362], ["H", 0.0, 0.8333, 0.362], ["H", 1.0, 0.3333, 0.362], ["Ga", 0.9998, 0.5024, 0.0], ["Ga", 0.165, 0.8303, 0.0015], ["Ga", 0.9999, 0.0012, 0.0012], ["Ga", 0.1661, 0.3328, 0.0001], ["Ga", 0.3276, 0.6633, 0.9984], ["Ga", 0.3295, 0.1675, 0.0022], ["Ga", 0.505, 0.5023, 0.9989], ["Ga", 0.6681, 0.8328, 0.9988], ["Ga", 0.4998, 1.0, 0.0011], ["Ga", 0.6702, 0.3342, 0.002], ["Ga", 0.8338, 0.6682, 1.0], ["Ga", 0.8337, 0.1651, 0.9987], ["N", 0.1661, 0.666, 0.0156], ["N", 0.3315, 0.9999, 0.0147], ["N", 0.1656, 0.1668, 0.0158], ["N", 0.3364, 0.5006, 0.0131], ["N", 0.4986, 0.831, 0.0126], ["N", 0.5007, 0.3339, 0.0143], ["N", 0.6679, 0.6686, 0.0147], ["N", 0.8318, 0.9981, 0.0146], ["N", 0.6673, 0.1657, 0.0151], ["N", 0.8328, 0.5021, 0.0148], ["N", 0.9998, 0.8338, 0.0151], ["N", 1.0, 0.3343, 0.0141], ["Ga", 0.1666, 0.6662, 0.059], ["Ga", 0.3328, 0.9997, 0.0589], ["Ga", 0.1662, 0.1667, 0.0594], ["Ga", 0.334, 0.5003, 0.0578], ["Ga", 0.4999, 0.8324, 0.0579], ["Ga", 0.5004, 0.3341, 0.0587], ["Ga", 0.6671, 0.6673, 0.0585], ["Ga", 0.8328, 0.9997, 0.0585], ["Ga", 0.6674, 0.1665, 0.0589], ["Ga", 0.8338, 0.5009, 0.0588], ["Ga", 0.9997, 0.8333, 0.0588], ["Ga", 0.9998, 0.3333, 0.0582], ["N", 0.0, 0.5, 0.0732], ["N", 0.1667, 0.8333, 0.0732], ["N", 0.0, 0.0, 0.0732], ["N", 0.1667, 0.3333, 0.0732], ["N", 0.3333, 0.6667, 0.0732], ["N", 0.3333, 0.1667, 0.0732], ["N", 0.5, 0.5, 0.0732], ["N", 0.6667, 0.8333, 0.0732], ["N", 0.5, 0.0, 0.0732], ["N", 0.6667, 0.3333, 0.0732], ["N", 0.8333, 0.6667, 0.0732], ["N", 0.8333, 0.1667, 0.0732], ["Ga", 0.0, 0.5, 0.1175], ["Ga", 0.1667, 0.8333, 0.1175], ["Ga", 0.0, 0.0, 0.1175], ["Ga", 0.1667, 0.3333, 0.1175], ["Ga", 0.3333, 0.6667, 0.1175], ["Ga", 0.3333, 0.1667, 0.1175], ["Ga", 0.5, 0.5, 0.1175], ["Ga", 0.6667, 0.8333, 0.1175], ["Ga", 0.5, 0.0, 0.1175], ["Ga", 0.6667, 0.3333, 0.1175], ["Ga", 0.8333, 0.6667, 0.1175], ["Ga", 0.8333, 0.1667, 0.1175], ["N", 0.1667, 0.6667, 0.1319], ["N", 0.3333, 1.0, 0.1319], ["N", 0.1667, 0.1667, 0.1319], ["N", 0.3333, 0.5, 0.1319], ["N", 0.5, 0.8333, 0.1319], ["N", 0.5, 0.3333, 0.1319], ["N", 0.6667, 0.6667, 0.1319], ["N", 0.8333, 1.0, 0.1319], ["N", 0.6667, 0.1667, 0.1319], ["N", 0.8333, 0.5, 0.1319], ["N", 0.0, 0.8333, 0.1319], ["N", 1.0, 0.3333, 0.1319], ["Ga", 0.1667, 0.6667, 0.1762], ["Ga", 0.3333, 1.0, 0.1762], ["Ga", 0.1667, 0.1667, 0.1762], ["Ga", 0.3333, 0.5, 0.1762], ["Ga", 0.5, 0.8333, 0.1762], ["Ga", 0.5, 0.3333, 0.1762], ["Ga", 0.6667, 0.6667, 0.1762], ["Ga", 0.8333, 1.0, 0.1762], ["Ga", 0.6667, 0.1667, 0.1762], ["Ga", 0.8333, 0.5, 0.1762], ["Ga", 0.0, 0.8333, 0.1762], ["Ga", 1.0, 0.3333, 0.1762], ["N", 0.0, 0.5, 0.1907], ["N", 0.1667, 0.8333, 0.1907], ["N", 0.0, 0.0, 0.1907], ["N", 0.1667, 0.3333, 0.1907], ["N", 0.3333, 0.6667, 0.1907], ["N", 0.3333, 0.1667, 0.1907], ["N", 0.5, 0.5, 0.1907], ["N", 0.6667, 0.8333, 0.1907], ["N", 0.5, 0.0, 0.1907], ["N", 0.6667, 0.3333, 0.1907], ["N", 0.8333, 0.6667, 0.1907], ["N", 0.8333, 0.1667, 0.1907], ["Ga", 0.0, 0.5, 0.2349], ["Ga", 0.1667, 0.8333, 0.2349], ["Ga", 0.0, 0.0, 0.2349], ["Ga", 0.1667, 0.3333, 0.2349], ["Ga", 0.3333, 0.6667, 0.2349], ["Ga", 0.3333, 0.1667, 0.2349], ["Ga", 0.5, 0.5, 0.2349], ["Ga", 0.6667, 0.8333, 0.2349], ["Ga", 0.5, 0.0, 0.2349], ["Ga", 0.6667, 0.3333, 0.2349], ["Ga", 0.8333, 0.6667, 0.2349], ["Ga", 0.8333, 0.1667, 0.2349], ["N", 0.1667, 0.6667, 0.2494], ["N", 0.3333, 1.0, 0.2494], ["N", 0.1667, 0.1667, 0.2494], ["N", 0.3333, 0.5, 0.2494], ["N", 0.5, 0.8333, 0.2494], ["N", 0.5, 0.3333, 0.2494], ["N", 0.6667, 0.6667, 0.2494], ["N", 0.8333, 1.0, 0.2494], ["N", 0.6667, 0.1667, 0.2494], ["N", 0.8333, 0.5, 0.2494], ["N", 0.0, 0.8333, 0.2494], ["N", 1.0, 0.3333, 0.2494], ["H", 0.3333, 1.0, 0.2725], ["H", 0.1667, 0.1667, 0.2725], ["H", 0.3333, 0.5, 0.2725], ["H", 0.5, 0.8333, 0.2725], ["H", 0.6667, 0.6667, 0.2725], ["H", 0.6667, 0.1667, 0.2725], ["H", 0.8333, 0.5, 0.2725], ["H", 0.0, 0.8333, 0.2725], ["H", 1.0, 0.3333, 0.2725], ["O", 0.078, 0.4592, 0.9099], ["Ta", 0.4011, 0.1206, 0.8408], ["Ta", 0.6757, 0.7957, 0.7591], ["O", 0.5162, 0.6199, 0.9017], ["Ta", 0.1709, 0.1842, 0.9301], ["O", 0.2139, 0.9977, 0.8498], ["Ta", 0.8094, 0.0063, 0.9307], ["N", 0.418, 0.1496, 0.7977], ["O", 0.8618, 0.1913, 0.6714], ["O", 0.8143, 0.8224, 0.7247], ["N", 0.0163, 0.2453, 0.7834], ["O", 0.5092, 0.7264, 0.7851], ["O", 0.3378, 0.1819, 0.9587], ["Mg", 0.5319, 0.8647, 0.7058], ["Ta", 0.676, 0.6588, 0.9299], ["O", 0.9342, 0.6994, 0.794], ["N", 0.3608, 0.1799, 0.6815], ["N", 0.2074, 0.5697, 0.8044], ["Mg", 0.4778, 0.3855, 0.8074], ["N", 0.4887, 0.1772, 0.7314], ["O", 0.2934, 0.7493, 0.9018], ["Ta", 0.6658, 0.6625, 0.6965], ["N", 0.6553, 0.9704, 0.9043], ["Mg", 0.8833, 0.337, 0.9348], ["N", 0.1905, 0.7829, 0.7866], ["N", 0.1658, 0.9539, 0.7309], ["O", 0.6339, 0.4999, 0.7264], ["O", 0.1563, 0.3212, 0.6744], ["O", 0.0533, 0.2023, 0.8455], ["Ta", 0.4991, 0.1778, 0.9429], ["O", 0.6374, 0.7994, 0.6739], ["O", 0.5383, 0.1814, 0.903], ["Ta", 0.652, 0.1091, 0.8788], ["O", 0.5403, 0.4948, 0.6739], ["N", 0.0244, 0.7096, 0.9061], ["O", 0.0062, 0.1099, 0.7369], ["O", 0.2782, 0.6329, 0.7398], ["O", 0.1564, 0.8685, 0.6771], ["O", 0.6637, 0.4096, 0.792], ["Mg", 0.4795, 0.7798, 0.8911], ["O", 0.1688, 0.3028, 0.9598], ["N", 0.8457, 0.7018, 0.6771], ["Mg", 0.2339, 0.8534, 0.875], ["O", 0.6654, 0.3171, 0.9593], ["O", 0.3082, 0.3125, 0.905], ["O", 0.53, 0.5313, 0.8386], ["O", 0.1391, 0.8072, 0.9599], ["O", 0.2821, 0.6441, 0.9583], ["O", 0.8333, 0.1951, 0.7237], ["Ta", 0.8264, 0.1189, 0.7647], ["O", 0.5273, 0.7801, 0.8487], ["Ta", 0.7682, 0.3403, 0.8156], ["Ta", 0.345, 0.0136, 0.7068], ["Ta", 0.2459, 0.5119, 0.7067], ["N", 0.9953, 0.017, 0.6792], ["Ta", 0.8945, 0.6604, 0.8703], ["O", 0.4047, 0.9178, 0.7385], ["O", 0.5566, 0.5279, 0.9582], ["O", 0.0851, 0.6987, 0.8501], ["O", 0.6737, 0.9606, 0.7395], ["O", 0.6846, 0.8292, 0.956], ["O", 0.4041, 0.2845, 0.8528], ["O", 0.9865, 0.5074, 0.9591], ["Ta", 0.4539, 0.3236, 0.7129], ["O", 0.9123, 0.8187, 0.8553], ["O", 0.4449, 0.9916, 0.8633], ["N", 0.7734, 0.9474, 0.7901], ["Ta", 0.993, 0.8575, 0.7013], ["Ta", 0.8506, 0.3547, 0.6989], ["Ta", 0.0518, 0.6131, 0.8118], ["Mg", 0.0433, 0.01, 0.8385], ["Ta", 0.0189, 0.8419, 0.9339], ["O", 0.3195, 0.6441, 0.6755], ["O", 0.4584, 0.9644, 0.6784], ["Ta", 0.1519, 0.1786, 0.7693], ["O", 0.9979, 0.1429, 0.9099], ["N", 0.823, 0.145, 0.9569], ["Ta", 0.082, 0.8551, 0.7694], ["O", 0.7185, 0.0675, 0.8425], ["O", 0.0123, 0.0061, 0.9593], ["O", 0.82, 0.2613, 0.8928], ["O", 0.357, 0.4392, 0.7143], ["O", 0.6935, 0.3196, 0.676], ["N", 0.4637, 0.9214, 0.7977], ["O", 0.2563, 0.4534, 0.8576], ["Ta", 0.7988, 0.5529, 0.7619], ["O", 0.8481, 0.8435, 0.9153], ["O", 0.9097, 0.4752, 0.7835], ["Ta", 0.4171, 0.4617, 0.871], ["Ta", 0.996, 0.1812, 0.6973], ["O", 0.8348, 0.5184, 0.8398], ["Ta", 0.149, 0.6294, 0.9295], ["Ta", 0.5063, 0.0836, 0.7703], ["O", 0.9638, 0.389, 0.8307], ["Ta", 0.3283, 0.7235, 0.7784], ["O", 0.1642, 0.0087, 0.9153], ["O", 0.547, 0.7008, 0.725], ["O", 0.8421, 0.6926, 0.9582], ["O", 0.7033, 0.6509, 0.7735], ["O", 0.2719, 0.3294, 0.7994], ["O", 0.9891, 0.496, 0.6747], ["Mg", 0.0163, 0.2994, 0.8808], ["O", 0.3124, 0.2484, 0.7448], ["O", 0.4835, 0.02, 0.9595], ["N", 0.7092, 0.1841, 0.7834], ["O", 0.8205, 0.4385, 0.7312], ["Ta", 0.6073, 0.9026, 0.8181], ["N", 0.089, 0.0111, 0.7915], ["O", 0.9503, 0.7121, 0.7382], ["Ta", 0.1246, 0.3559, 0.8179], ["O", 0.6272, 0.2435, 0.8445], ["O", 0.7338, 0.5751, 0.8992], ["O", 0.0591, 0.3814, 0.7169]]}, "definitions": "The barrier for holes is the channel's valence edge less the insulator's, and that for electrons is the insulator's conduction edge less the channel's. By our own rule, the glass's valence edge passes over one filled level for every 20 anions, which in oxides usually puts it 0.2 to 0.7 eV under the highest, and with nitrogen can put it further. Its conduction edge passes over up to as many empty levels that are spread over fewer than ten atoms.", "run_times": ["r²SCAN and HSE06 on the channel's crystal (4 atoms): 11 s on 16 vCPUs (Intel Xeon).", "melt, quench and vibrations of the glass with PET-MAD, 6 runs (105 atoms): 1,422 to 2,024 s each on 4 vCPUs (AMD EPYC).", "r²SCAN relaxation of the glass in the DFT code, 6 runs (105 atoms): 217 to 990 s each on 16 vCPUs (Intel Xeon).", "levels of the glass in the DFT code, once with HSE06 and twice with dielectric-dependent PBE0, 6 runs (105 atoms): 327 to 1,261 s each on 16 vCPUs (Intel Xeon).", "melt and quench of the insulator on the channel with PET-MAD, 10 runs (281 atoms): 540 to 1,543 s each on 16 vCPUs (AMD EPYC, Intel Xeon).", "r²SCAN relaxation of the stack in the DFT code, 10 runs (371 atoms): 435 to 1,227 s each on 16 vCPUs (Intel Xeon)."]}